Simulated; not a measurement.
{"formula": "AgNbTeO6", "space_group": "P-31c", "property": "Seebeck coefficient against doping and temperature", "of": {"carriers": "holes"}, "method": {"name": "Boltzmann equation at a constant relaxation time, on HSE06's bands with spin–orbit coupling, as our own script fitted them to its levels and r²SCAN's", "program": "The DFT code and BoltzTraP2 26.3.1", "known_error": "In our tests on 16 doped crystals with gaps under 1 eV in r²SCAN, it missed 66 measured coefficients by 20 μV/K in the median, and nine in ten by under 70. Our checks add no k-points between the lines that a note describes, so a value can occasionally be off by several times what they show, above all where many bands cross near an edge, as in a supercell."}, "notes": ["Each mass is that of one parabolic band with as many holes and the same conductivity or Seebeck coefficient.", "The values without an axis are for grains of all orientations side by side.", "While one sign of carrier conducts, the coefficient depends on how the relaxation time changes with energy, and not on its length. The second set of values has scattering in proportion to the density of states, which in doped crystals missed measurements by more, nearly always falling short, and sometimes had the wrong sign.", "Doping only moves the Fermi level in the static crystal's bands, which is crude at 10²¹ per cm³. Phonon drag and polarons are left out, and whether the crystal can be so doped or so heated isn't calculated.", "The remaining notes are on the crystal's structure and ground state.", "r²SCAN puts Cu's and Ag's filled d levels too high, so such a compound's gap is typically 0.8 to 1.5 eV too narrow, and can close."], "caution": "Some of these results are doubtful; see the notes after them.", "values": {"net_doping_per_cm3": [1e+18, 1e+19, 1e+20, 1e+21], "seebeck_coefficient_microvolt_per_K": {"300 K": [664, 466, 273, 113], "600 K": [763, 565, 368, 180], "900 K": [807, 609, 411, 216]}, "seebeck_coefficient_with_scattering_by_density_of_states_microvolt_per_K": {"300 K": [596, 398, 204, 36], "600 K": [696, 498, 301, 119], "900 K": [755, 557, 360, 170]}, "seebeck_coefficient_by_axis_microvolt_per_K": {"a": {"300 K": [662, 464, 271, 111], "600 K": [757, 558, 361, 172], "900 K": [798, 600, 401, 206]}, "c": {"300 K": [666, 468, 275, 116], "600 K": [770, 572, 375, 189], "900 K": [817, 619, 421, 227]}}, "conductivity_over_relaxation_time_1e18_per_ohm_m_s": {"300 K": [0.015, 0.15, 1.5, 11], "600 K": [0.0095, 0.095, 0.93, 8.0], "900 K": [0.0069, 0.069, 0.68, 6.2]}, "conductivity_over_relaxation_time_by_axis_1e18_per_ohm_m_s": {"a": {"300 K": [0.013, 0.13, 1.2, 9.4], "600 K": [0.0078, 0.078, 0.77, 6.5], "900 K": [0.0055, 0.055, 0.54, 4.9]}, "c": {"300 K": [0.02, 0.19, 1.9, 15], "600 K": [0.013, 0.13, 1.3, 11], "900 K": [0.0097, 0.097, 0.96, 8.8]}}, "undoped_seebeck_coefficient_microvolt_per_K": {"900 K": -761}, "undoped_seebeck_coefficient_with_scattering_by_density_of_states_microvolt_per_K": {"900 K": -1098}, "undoped_seebeck_coefficient_by_axis_microvolt_per_K": {"a": {"900 K": -951}, "c": {"900 K": 999}}, "undoped_conductivity_over_relaxation_time_1e18_per_ohm_m_s": {"900 K": 5.8e-05}, "undoped_conductivity_over_relaxation_time_by_axis_1e18_per_ohm_m_s": {"a": {"900 K": 7.9e-05}, "c": {"900 K": 1.7e-05}}, "undoped_carriers_of_each_sign_per_cm3": {"900 K": 1500000000000000.0}, "fermi_level_below_the_valence_band_top_eV": {"300 K": [-0.14, -0.08, -0.01, 0.07], "600 K": [-0.34, -0.22, -0.1, 0.03], "900 K": [-0.57, -0.4, -0.22, -0.03]}, "conductivity_mass_in_electron_masses": {"300 K": [1.9, 1.9, 1.9, 2.5], "600 K": [3.0, 3.0, 3.0, 3.5], "900 K": [4.1, 4.1, 4.1, 4.5]}, "seebeck_mass_in_electron_masses": {"300 K": [3.7, 3.7, 3.8, 4.2], "600 K": [4.0, 4.0, 4.0, 4.0], "900 K": [3.8, 3.8, 3.8, 3.7]}, "highest_power_factor_over_relaxation_time_1e10_W_per_m_K2_s": {"300 K": 15, "600 K": 26, "900 K": 29}, "doping_at_that_power_factor_per_cm3": {"300 K": 5e+20, "600 K": 1e+21, "900 K": 1e+21}, "seebeck_coefficient_at_that_power_factor_microvolt_per_K": {"300 K": 149, "600 K": 180, "900 K": 216}, "gap_of_these_bands_eV": 1.99}, "structure": {"cell": {"a": 5.298, "c": 10.131}, "sites": [["Ag", "2b", 0, 0, 0], ["Nb", "2c", "1/3", "2/3", 0.25], ["Te", "2d", "2/3", "1/3", 0.25], ["O", "12i", 0.0096, 0.3876, 0.6441]], "relaxed_in": "r²SCAN", "starting_structure": "a calculated one from the Alexandria database"}, "ground_state": {"method": "r²SCAN", "program": "dft", "energy_above_hull_meV_per_atom": 37, "magnetic_order": "none"}, "notes_on_the_results": {"notes": ["The bands are r²SCAN's, corrected by a fit to HSE06's own levels at 38 k-points. Near the edges the fit misses a point that is left out of it by about 2 meV, on average.", "The bands have a gap of 1.99 eV, against a gap of 0.85 eV in r²SCAN with spin–orbit coupling.", "Within 0.3 eV of their top, the valence bands have maxima at M (3 valleys), at a point near k = (0.36, −0.18, 0.36) (6 valleys, 0.10 eV lower), at a point near k = (0.33, 0.33, 0.33) (2 valleys, 0.14 eV lower) and at Γ (one valley, 0.16 eV lower). Here k is in the reciprocal axes of the conventional cell. Valleys with a barrier of under 15 meV between them count as one. Where two bands cross, the interpolation can make the crossing look like a valley.", "The sums count the calculated bands' states within 1.2 eV of the band edges, with BoltzTraP2's limit on the Fermi function's argument (fd._FD_XMAX) set to 60. For the second set, our script finds the mean squared velocity at each energy in bins of 0.005 meV, on up to eight randomly shifted k-meshes.", "BoltzTraP2 interpolated the bands from 223 k-points that symmetry leaves distinct, and misses further points near the edges by about 2 meV. The crystal's lattice planes lie up to 10.1 Å apart, so each k-point near a band edge was put on a line of 16 across the zone, at right angles to those planes. As a check, the sums were repeated with lines of half as many, and with a Fourier series that is smoother from one line to the next, each time with other random shifts. That changes the given tables of Seebeck coefficients and conductivities by 5% or less, with a coefficient's size taken as at least 86 μV/K and at most 500.", "The undoped values hang on the gap, and the coefficient above all on the assumption that electrons and holes have the same relaxation time. At 900 K they hold only for a perfect crystal, since a real one's defects can outnumber so few carriers. At 300 and 600 K so few carriers cross the gap that they aren't given.", "The highest power factor is sought among the dopings of 10¹⁷ to 10²¹ per cm³ that give the coefficient the carriers' own sign, and leave the Fermi level within 0.5 eV of the gap. At 600 and 900 K it is still rising at one of those limits."]}, "run_times": {"this_property": ["r²SCAN+SOC single point with band energies, 4 runs (18 atoms, 75 k-points): from 21 s (bands at 8 k-points) to 60 s (bands at 83 k-points) on 16 vCPUs (Intel Xeon), summing to 2.3 min.", "Gaussian-process model of a hybrid's correction to the bands, 3 runs: 1 s each on 4 vCPUs (AMD EPYC), summing to 3 s.", "HSE06+SOC single point with band energies, 5 runs (18 atoms, 32 k-points, bands at 6 k-points, light settings): 80 s to 3.1 min each on 32 vCPUs, summing to 13 min.", "r²SCAN+SOC single point with band energies, 2 runs (18 atoms, 75 k-points, bands at 75 k-points): 62 to 84 s each on 16 vCPUs (Intel Xeon).", "BoltzTraP2, band interpolation and Boltzmann transport, 3 runs (18 atoms, 8 bands): from 7 s (115 irreducible k-points) to 14 s (223 irreducible k-points) on 4 vCPUs (AMD EPYC), summing to 33 s.", "BoltzTraP2, band interpolation and search for valleys (18 atoms, 8 bands, 79 irreducible k-points): 3 s on 4 vCPUs (AMD EPYC).", "Together these used 8.1 vCPU-hours."]}}